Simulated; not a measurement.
{"formula": "Mg3TiPt4", "space_group": "P4/mmm", "property": "orbital make-up of the electronic states", "method": {"name": "r²SCAN, with Löwdin's projections of the states", "program": "our DFT code", "known_error": "In our tests on 61 crystals, our DFT code and VASP agreed within 0.05 eV on a centre and 1 point on a share nine times in ten, but another choice of orbitals often changes a share by 10 to 60% of itself, and typically moves a centre by 0.1 eV, or by 0.3 for an early metal's d and 0.7 for a metal's p."}, "notes": ["Our DFT code projects the states on free atoms' orbitals, made orthogonal by Löwdin's method, and our own script averages over energy, so counts and shares are approximate.", "A shell's centre is the mean energy of the middle 80% of its filled states, over all its element's atoms, and its marks are the means around their 10% and 90% points. Its count includes its share of the bonds, so a formally empty shell has one too.", "Energies are from the Fermi level, and states are counted down to −12 eV, or −17 for Ti 3d. A shell may have gaps between its marks, so its centre is a mean and needn't be a level. Weight in a distant band can pull a mark far out, and the centre too.", "Densities of states are of both spins, and are converged to about 5%, except beside narrow peaks and in dips. Those at the Fermi level are averaged over about 0.1 eV, so beside a steep edge they take in its tail.", "The rest of the states lies in shells that aren't named, such as most elements' outer s, or in no orbital, as between the atoms. Most metals' empty p shells aren't projected on, so their neighbours' counts and shares take in part of that weight.", "These states are calculated without spin–orbit coupling, which would split Pt 5d.", "The remaining notes are on the crystal's structure and ground state.", "r²SCAN can give a metal moments that are too large, or that the real one lacks, and can choose the wrong order."], "caution": "The crystal's structure or ground state is in some doubt; see the notes after the results.", "structure": {"cell": {"a": 2.944, "c": 14.304}, "sites": [["Mg", "1a", 0, 0, 0], ["Mg", "2g", 0, 0, 0.2461], ["Ti", "1b", 0, 0, 0.5], ["Pt", "2h", 0.5, 0.5, 0.1236], ["Pt", "2h", 0.5, 0.5, 0.3774]], "relaxed_in": "r²SCAN", "starting_structure": "a calculated one from the Alexandria database"}, "values": {"filled_shells": {"Ti 3d": {"electrons_per_atom": 2.8, "centre_eV": -2.5, "lower_mark_eV": -5.4, "upper_mark_eV": -0.2}, "Pt 5d": {"electrons_per_atom": 9.2, "centre_eV": -3.61, "lower_mark_eV": -5.3, "upper_mark_eV": -2.0}}, "states_at_the_fermi_level_per_eV_per_atom": 0.4, "mean_states_per_eV_per_atom_in_ranges_from_the_fermi_level": {"−1.5 to 0 eV": 0.38, "−0.3 to 0 eV": 0.41, "0 to 0.3 eV": 0.42, "0 to 1.5 eV": 0.49}, "shares_at_the_fermi_level_percent": {"Ti 3d": 40, "Pt 5d": 26, "the rest": 34}, "states_at_the_fermi_level_per_eV_per_atom_of_its_element": {"Ti 3d": 1.28, "Pt 5d": 0.2}}, "ground_state": {"method": "r²SCAN", "program": "our DFT code", "energy_above_hull_meV_per_atom": 10, "magnetic_order": "ferromagnetic", "kind_of_order_is_decided_in_this_method": false}, "notes_on_the_results": {"notes": ["Within 1.5 eV of the Fermi level the density of states, per eV and atom and averaged over about 0.1 eV, is highest (0.59) at +1.10 eV. Within 1.5 eV of the Fermi level it is lowest (0.32) at −1.15 eV.", "The remaining notes are on the crystal's structure and ground state.", "The magnetic order is undecided, since the lowest states are too close to rank with confidence."]}, "run_times": {"this_property": ["Our DFT code, r²SCAN single point with density of states (8 atoms, 432 k-points, 2,420-point k-mesh for the density of states, spin-polarised): 31 s on 16 vCPUs (AMD EPYC)."]}}